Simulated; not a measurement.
{"formula": "Sc5Au4In", "space_group": "P4/mmm", "property": "plasma frequency and Fermi velocity", "method": {"name": "r²SCAN", "program": "The DFT code and BoltzTraP2 26.3.1", "known_error": "In our tests on 28 metals, its plasma frequencies missed the measured ones by 13% in the median and were mostly too high, most of all in the magnets Fe and FeSn, at 1.7 and 2.6 times the measured."}, "notes": ["BoltzTraP2 interpolated the bands from 275 irreducible k-points. The sums over the Fermi surface are at 300 K, without spin–orbit coupling. The plasma frequency is Drude's, unscreened. All electrons are taken to have one mean free path λ, which isn't calculated. Correlations that make electrons heavier are left out."], "values": {"plasma_frequency_eV": 4.61, "rms_fermi_velocity_1e5_m_per_s": 5.01, "resistivity_times_mean_free_path_1e-16_ohm_m2": 12.4, "lowest_plasma_frequency_eV": 4.1, "highest_plasma_frequency_eV": 4.85, "resistivity_times_mean_free_path_along_best_axis_1e-16_ohm_m2": 11.5, "resistivity_times_mean_free_path_along_worst_axis_1e-16_ohm_m2": 14.8}, "structure": {"cell": {"a": 3.379, "c": 17.515}, "sites": [["Sc", "1a", 0, 0, 0], ["Sc", "2g", 0, 0, 0.1938], ["Sc", "2g", 0, 0, 0.3867], ["Au", "2h", 0.5, 0.5, 0.0961], ["Au", "2h", 0.5, 0.5, 0.2922], ["In", "1d", 0.5, 0.5, 0.5]], "relaxed_in": "r²SCAN", "starting_structure": "a calculated one from the Alexandria database"}, "ground_state": {"method": "r²SCAN", "program": "dft", "energy_above_hull_meV_per_atom": 13, "magnetic_order": "none"}, "notes_on_the_results": {"notes": ["The plasma frequency is 4.85 eV in the ab plane and 4.10 along c, with a root mean square of 4.61. On their own k-mesh, these sums have 0.65 states per eV and atom at the Fermi level.", "The resistivity times λ is 11.5 × 10⁻¹⁶ Ω m² in the ab plane and 14.8 along c, with a harmonic mean of 12.4."]}, "run_times": {"this_property": ["r²SCAN single point with band energies (10 atoms, 256 k-points, bands at 56 k-points): 20 s on 4 vCPUs (AMD EPYC).", "r²SCAN single point with band energies, 4 runs (10 atoms, 256 k-points): from 12 s (bands at 126 k-points) to 18 s (bands at 320 k-points) on 16 vCPUs (AMD EPYC), summing to 57 s.", "BoltzTraP2, band interpolation and Boltzmann transport, 3 runs (10 atoms, 9 bands): from 8 s (56 irreducible k-points) to 10 s (275 irreducible k-points) on 4 vCPUs (AMD EPYC), summing to 27 s.", "Together these used 18 vCPU-minutes."]}}